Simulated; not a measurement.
{"series": "Ions by the loss of NH2 from MoOₙ(NH2)2, in the gas", "what_changes": "the number of O ligands, n", "about": "These values are gathered from the members' own records, and the series may have further members that aren't given here. A pair of members is compared in the methods that have both. The methods disagree on it if two put it in opposite orders, each by more than any stated margin, and it's otherwise too close to tell if one is within that margin. Signs are counted likewise. A percentage is null where the mean size is within the margin. Agreement between methods doesn't show that they're right.", "quantities": [{"quantity": "the threshold at 0 K of dissociative attachment, with the electron on what is lost, in eV", "methods_and_checks": ["A threshold is the least energy that an electron has to bring for the parts at rest, with no barrier or resonance calculated, and a negative one means that the step gives out energy. Single points in PySCF, in a triple-zeta basis with diffuse functions (quadruple zeta for CCSD(T)), on ωB97X-D3(BJ) structures, with a shared spin–orbit shift and, unless the value is vertical, zero-point energy. A member may never have been made. Each ion has the lowest form that any start reached. Other isomers weren't searched for, and may lie lower. Thresholds of attachment aren't checked against measurements."], "members": [{"member": "e⁻ + Mo(NH2)2 → Mo(NH2) + NH2⁻", "note": "Mo(NH2) keeps 1 imaginary mode, of up to 197i cm⁻¹, which pushing the atoms that way didn't remove.", "ωB97M-V": 2.93, "PBE0-D3(BJ)": 2.99, "r²SCAN-D4": 2.95, "B2GP-PLYP-D3(BJ)": 3.02, "CCSD(T)": 2.97}, {"member": "e⁻ + MoO(NH2)2 → MoO(NH2) + NH2⁻", "note": "The methods disagree on the spin of MoO(NH2)2: the triplet is lower in PBE0-D3(BJ) and r²SCAN-D4, by up to 0.11 eV. The relaxed MoO(NH2)2 is taken as the singlet in every method.", "ωB97M-V": 3.03, "PBE0-D3(BJ)": 2.89, "r²SCAN-D4": 2.88, "B2GP-PLYP-D3(BJ)": 3.08, "CCSD(T)": 3.01}, {"member": "e⁻ + MoO2(NH2)2 → MoO2(NH2) + NH2⁻", "ωB97M-V": 3.05, "PBE0-D3(BJ)": 3.19, "r²SCAN-D4": 3.22, "B2GP-PLYP-D3(BJ)": 3.22, "CCSD(T)": 3.04}], "agreement": {"margin": 0.05, "all methods": {"on_each_member's_sign": {"agree": 3, "disagree": 0}, "on_each_pair's_order": {"agree": 1, "disagree": 1, "too_close_to_tell": 1}}, "PBE0-D3(BJ) against ωB97M-V": {"on_each_member's_sign": {"agree": 3, "disagree": 0}, "on_each_pair's_order": {"agree": 1, "disagree": 1, "too_close_to_tell": 1}, "mean_difference": 0.02, "mean_absolute_difference_as_percent_of_the_mean_size": 3.8, "mean_absolute_difference_in_changes_between_members_as_percent_of_their_mean_size": 233.3}, "r²SCAN-D4 against ωB97M-V": {"on_each_member's_sign": {"agree": 3, "disagree": 0}, "on_each_pair's_order": {"agree": 1, "disagree": 1, "too_close_to_tell": 1}, "mean_difference": 0.0133, "mean_absolute_difference_as_percent_of_the_mean_size": 3.8, "mean_absolute_difference_in_changes_between_members_as_percent_of_their_mean_size": 266.7}, "B2GP-PLYP-D3(BJ) against ωB97M-V": {"on_each_member's_sign": {"agree": 3, "disagree": 0}, "on_each_pair's_order": {"agree": 2, "disagree": 0, "too_close_to_tell": 1}, "mean_difference": 0.103, "mean_absolute_difference_as_percent_of_the_mean_size": 3.4, "mean_absolute_difference_in_changes_between_members_as_percent_of_their_mean_size": 100.0}, "CCSD(T) against ωB97M-V": {"on_each_member's_sign": {"agree": 3, "disagree": 0}, "on_each_pair's_order": {"agree": 1, "disagree": 0, "too_close_to_tell": 2}, "mean_difference": 0.00333, "mean_absolute_difference_as_percent_of_the_mean_size": 0.8, "mean_absolute_difference_in_changes_between_members_as_percent_of_their_mean_size": 50.0}}}, {"quantity": "the threshold at 0 K of dissociative ionisation, in eV", "methods_and_checks": ["A threshold is the least energy that an electron has to bring for the parts at rest, with no barrier or resonance calculated, and a negative one means that the step gives out energy. Single points in PySCF, in a triple-zeta basis with diffuse functions (quadruple zeta for CCSD(T)), on ωB97X-D3(BJ) structures, with a shared spin–orbit shift and, unless the value is vertical, zero-point energy. A member may never have been made. Each ion has the lowest form that any start reached. Other isomers weren't searched for, and may lie lower. The check that follows covers only the members that are marked as within it. On 16 measured thresholds of dissociative ionisation (of halomethanes, three hydrides and three carbonyls), ωB97M-V is off by a mean of 0.25 eV (2.1%), which passes the limit of 3% that was set beforehand, as do its trends."], "members": [{"member": "e⁻ + Mo(NH2)2 → Mo(NH2)⁺ + NH2 + 2 e⁻", "ωB97M-V": 10.34, "PBE0-D3(BJ)": 10.3, "r²SCAN-D4": 10.26, "B2GP-PLYP-D3(BJ)": 10.39, "CCSD(T)": 10.4}, {"member": "e⁻ + MoO(NH2)2 → MoO(NH2)⁺ + NH2 + 2 e⁻", "note": "The methods disagree on the spin of MoO(NH2)2: the triplet is lower in PBE0-D3(BJ) and r²SCAN-D4, by up to 0.11 eV. The relaxed MoO(NH2)2 is taken as the singlet in every method.", "ωB97M-V": 11.24, "PBE0-D3(BJ)": 11.07, "r²SCAN-D4": 11.14, "B2GP-PLYP-D3(BJ)": 11.25, "CCSD(T)": 11.39}, {"member": "e⁻ + MoO2(NH2)2 → MoO2(NH2)⁺ + NH2 + 2 e⁻", "ωB97M-V": 12.33, "PBE0-D3(BJ)": 12.26, "r²SCAN-D4": 12.17, "B2GP-PLYP-D3(BJ)": 12.12, "CCSD(T)": 12.23}], "agreement": {"margin": 0.05, "all methods": {"on_each_member's_sign": {"agree": 3, "disagree": 0}, "on_each_pair's_order": {"agree": 3, "disagree": 0}}, "PBE0-D3(BJ) against ωB97M-V": {"on_each_member's_sign": {"agree": 3, "disagree": 0}, "on_each_pair's_order": {"agree": 3, "disagree": 0}, "mean_difference": -0.0933, "mean_absolute_difference_as_percent_of_the_mean_size": 0.8, "mean_absolute_difference_in_changes_between_members_as_percent_of_their_mean_size": 6.5}, "r²SCAN-D4 against ωB97M-V": {"on_each_member's_sign": {"agree": 3, "disagree": 0}, "on_each_pair's_order": {"agree": 3, "disagree": 0}, "mean_difference": -0.113, "mean_absolute_difference_as_percent_of_the_mean_size": 1.0, "mean_absolute_difference_in_changes_between_members_as_percent_of_their_mean_size": 4.0}, "B2GP-PLYP-D3(BJ) against ωB97M-V": {"on_each_member's_sign": {"agree": 3, "disagree": 0}, "on_each_pair's_order": {"agree": 3, "disagree": 0}, "mean_difference": -0.05, "mean_absolute_difference_as_percent_of_the_mean_size": 0.8, "mean_absolute_difference_in_changes_between_members_as_percent_of_their_mean_size": 13.1}, "CCSD(T) against ωB97M-V": {"on_each_member's_sign": {"agree": 3, "disagree": 0}, "on_each_pair's_order": {"agree": 3, "disagree": 0}, "mean_difference": 0.0367, "mean_absolute_difference_as_percent_of_the_mean_size": 0.9, "mean_absolute_difference_in_changes_between_members_as_percent_of_their_mean_size": 12.6}}}, {"quantity": "the threshold at 0 K of dissociative attachment, with the electron on what remains, in eV", "methods_and_checks": ["A threshold is the least energy that an electron has to bring for the parts at rest, with no barrier or resonance calculated, and a negative one means that the step gives out energy. Single points in PySCF, in a triple-zeta basis with diffuse functions (quadruple zeta for CCSD(T)), on ωB97X-D3(BJ) structures, with a shared spin–orbit shift and, unless the value is vertical, zero-point energy. A member may never have been made. Each ion has the lowest form that any start reached. Other isomers weren't searched for, and may lie lower. Thresholds of attachment aren't checked against measurements."], "members": [{"member": "e⁻ + Mo(NH2)2 → Mo(NH2)⁻ + NH2", "ωB97M-V": 2.99, "PBE0-D3(BJ)": 3.13, "r²SCAN-D4": 3.08, "B2GP-PLYP-D3(BJ)": 3.15, "CCSD(T)": 3.0}, {"member": "e⁻ + MoO(NH2)2 → MoO(NH2)⁻ + NH2", "note": "The methods disagree on the spin of MoO(NH2)2: the triplet is lower in PBE0-D3(BJ) and r²SCAN-D4, by up to 0.11 eV. The relaxed MoO(NH2)2 is taken as the singlet in every method. In the reference determinant of B2GP-PLYP-D3(BJ), MoO(NH2)⁻ is a mixture of spins (⟨S²⟩ is 2.26, against 2.00 for a pure triplet), which makes B2GP-PLYP-D3(BJ) less sure.", "ωB97M-V": 2.76, "PBE0-D3(BJ)": 2.72, "r²SCAN-D4": 2.76, "B2GP-PLYP-D3(BJ)": 2.91, "CCSD(T)": 2.78}, {"member": "e⁻ + MoO2(NH2)2 → MoO2(NH2)⁻ + NH2", "ωB97M-V": 2.01, "PBE0-D3(BJ)": 2.25, "r²SCAN-D4": 2.36, "B2GP-PLYP-D3(BJ)": 2.33, "CCSD(T)": 2.08}], "agreement": {"margin": 0.05, "all methods": {"on_each_member's_sign": {"agree": 3, "disagree": 0}, "on_each_pair's_order": {"agree": 3, "disagree": 0}}, "PBE0-D3(BJ) against ωB97M-V": {"on_each_member's_sign": {"agree": 3, "disagree": 0}, "on_each_pair's_order": {"agree": 3, "disagree": 0}, "mean_difference": 0.113, "mean_absolute_difference_as_percent_of_the_mean_size": 5.4, "mean_absolute_difference_in_changes_between_members_as_percent_of_their_mean_size": 28.6}, "r²SCAN-D4 against ωB97M-V": {"on_each_member's_sign": {"agree": 3, "disagree": 0}, "on_each_pair's_order": {"agree": 3, "disagree": 0}, "mean_difference": 0.147, "mean_absolute_difference_as_percent_of_the_mean_size": 5.7, "mean_absolute_difference_in_changes_between_members_as_percent_of_their_mean_size": 35.7}, "B2GP-PLYP-D3(BJ) against ωB97M-V": {"on_each_member's_sign": {"agree": 3, "disagree": 0}, "on_each_pair's_order": {"agree": 3, "disagree": 0}, "mean_difference": 0.21, "mean_absolute_difference_as_percent_of_the_mean_size": 8.1, "mean_absolute_difference_in_changes_between_members_as_percent_of_their_mean_size": 17.3}, "CCSD(T) against ωB97M-V": {"on_each_member's_sign": {"agree": 3, "disagree": 0}, "on_each_pair's_order": {"agree": 3, "disagree": 0}, "mean_difference": 0.0333, "mean_absolute_difference_as_percent_of_the_mean_size": 1.3, "mean_absolute_difference_in_changes_between_members_as_percent_of_their_mean_size": 6.1}}}]}